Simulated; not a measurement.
{"property": "adsorption energy", "adsorbate": "N", "adsorbate_name": "nitrogen atom", "adsorbate_formula": "N", "surface": "bare α-Al₂O₃(0001)", "series": ["Adsorption of single atoms on bare α-Al₂O₃(0001), changing the element", "Adsorption of NHx on bare α-Al₂O₃(0001), changing the number of H", "Adsorption of N on bare oxides, changing the oxide", "Adsorption of N on bare Al₂O₃, changing its form and face", "Adsorption of N on α-Al₂O₃(0001), changing how the surface is ended"], "definition": "The energy of the slab with one adsorbate, less those of the relaxed clean slab and the free adsorbate, so that a negative one means binding. It has no zero-point, thermal or spin–orbit term.", "method": "Plane-wave PAW DFT, with a dipole correction and Gaussian smearing of 0.01 eV, extrapolated to none. r²SCAN+rVV10 relaxed the slabs at a cutoff of 570 eV with the Γ point. rev-vdW-DF2, RPBE-D3, HSE06-D3 and ωB97M-V are self-consistent single points on those structures, at 510 eV (570 for ωB97M-V). D3 is the dftd3 library's, with zero damping for RPBE and Becke–Johnson damping for HSE06. The free adsorbate is in a box, at Γ. The DFT code's cutoffs are the middle of a smooth edge, and its single points have its search for lower electronic states. Its runs with the adsorbate are spin-polarised, with the total moment held.", "slab": "The slab was cut from the bulk crystal, with 4 Al–O₃–Al layers, of which the lowest is held. Its back is bare and relaxed. Its cell has 56 Al and 84 O, and one adsorbate on one side, which is 0.73 per nm².", "search": "The learned potential PET-MAD with D3 proposed poses from 64 starts and 8 further moves. DFT took a few steps in 4 trials, starting with 1 or 3 unpaired electrons, and went on to relax 2. The search didn't look for reactions with the surface or for sites beneath it, which may lie lower. Starts were put in contact, so a barrier may lie between the gas and a structure here.", "known_errors": "Against 25 measured energies of small molecules on bare MgO, TiO₂ and ZnO, r²SCAN+rVV10 passed our check. It missed them by 0.12 eV on average (20% of their mean), always binding too strongly, and changes between like cases by 0.08 eV (23%). The other methods' errors in the energies were 9% in rev-vdW-DF2, 17% in RPBE-D3, 24% in HSE06-D3 and 19% in ωB97M-V. None of those adsorbates was a radical or a reactive fragment, so this case counts as unchecked. In 76 adsorptions of molecules on silicon and, less often, its oxide and nitride, mostly weak ones, the mean differences from our values corrected to CCSD(T) were 8% (0.05 eV) for r²SCAN+rVV10, 10% for rev-vdW-DF2, 12% for ωB97M-V, 15% for RPBE-D3 and 17% for HSE06-D3. In 70 random cases, two searches that were at least as thorough as this one differed by over 0.05 eV in five (by up to 1.2 eV, or about 50%), and in a sixth only one of them found a minimum with the molecule whole. So a lower structure is missed in a few per cent or more. In 25 cases, 1.3 to 2 times the area moved the energy by 0.02 eV on average (1%), and 0.19 at most. In 27 cases on nine crystalline faces, a slab half as thick again moved it by 0.01 eV on average (1%) and 0.08 at most, but on rutile TiO₂(110) the thickness moved it by up to 0.3 eV (12%).", "adsorption_energy_eV": {"r²SCAN+rVV10": -0.99, "rev-vdW-DF2": -1.3, "RPBE-D3": -1.19, "HSE06-D3": -0.95, "ωB97M-V": -0.88}, "the_same_from_half_of_N2_eV": {"r²SCAN+rVV10": 3.8, "rev-vdW-DF2": 3.86, "RPBE-D3": 3.86, "HSE06-D3": 3.95, "ωB97M-V": 4.13}, "in_r²SCAN+rVV10": {"geometry": {"about": "A bond here is a distance within 0.4 Å of the sum of two covalent radii, or 0.3 Å with H.", "binding": "It is bonded to 1 Al and 1 O of the surface.", "bonds_to_the_surface": {"adsorbate N to surface Al (which had bonds to 3 O)": {"ang": [1.89], "bond_index_ICOBI": [0.66]}, "adsorbate N to surface O (which had bonds to 3 Al)": {"ang": [1.5], "bond_index_ICOBI": [1.02]}}, "height_of_its_lowest_N_over_the_outermost_Al_and_O_ang": 1.42, "largest_move_in_the_slab_but_for_H_ang": {"Al": 0.41}, "shortest_distance_to_its_periodic_images_ang": 12.58}, "parts_of_the_energy_eV": {"straining_the_slab": 0.82, "joining_the_two_in_those_shapes": -1.81}, "rVV10's_term_within_the_whole_eV": -0.09, "bader_charges_e": {"net_on_the_adsorbate's_atoms": -0.53, "at_its_closest_bonds_before_and_after": {"surface Al (which had bonds to 3 O)": [2.55, 2.53], "surface O (which had bonds to 3 Al)": [-1.71, -1.2]}}, "shift_of_the_vacuum_level_on_adsorption_eV": 0.15, "moments_muB": {"free_adsorbate": 3.0, "clean_slab": 0.0, "slab_with_the_adsorbate": 1.0, "of_which_on_the_adsorbate_by_hirshfeld": 0.82}, "vibrations": {"about": "Harmonic and unscaled. The slab is fixed but for atoms bonded to the adsorbate (unless 6.5 or more times as heavy as their partner), so some modes are partly the slab's. The zero-point change is with all of it fixed. The adsorbed list has only modes with over 12% of their kinetic energy on the adsorbate. Modes against the surface are rough, and those under 100 cm⁻¹ aren't listed.", "adsorbed_per_cm": [867], "change_of_zero_point_energy_on_adsorption_eV": 0.08}, "other_relaxed_structures": [{"binding": "It is bonded to 1 Al of the surface.", "closest_bonds": ["adsorbate N to surface Al (which had bonds to 3 O), 2.14 Å"], "moment_muB": 3.0, "energy_from_the_same_zero_eV": -0.33}], "structure": {"about": "In Å, from the slab's nearest atom, with z along the outward normal.", "cell_ang": [[12.576, 0.0, 0.0], [-6.288, 10.891, 0.0], [0.0, 0.0, 24.0]], "adsorbate": ["N 0.04 0.09 1.50"], "nearest_atoms_of_the_slab": ["O 0.00 0.00 0.00", "Al 1.32 1.11 0.57", "Al 0.37 -1.59 -0.89", "O -1.67 1.99 0.01", "O -2.60 -0.41 0.00", "O 1.86 -1.97 0.03", "Al -1.49 0.55 -1.20", "O 0.99 2.68 0.02", "O 2.81 0.47 0.03", "O -0.77 -2.64 0.02", "Al -2.34 -2.06 0.21", "Al -0.53 3.10 -0.83"]}}, "orbital_levels_from_the_vacuum_eV": {"about": "A thin slab's edges differ from a thick crystal's, and may be those of either face. An empty level within 1.2 eV of the vacuum is left out.", "r²SCAN+rVV10": {"clean_slab_over_the_whole_zone": {"highest_filled": -6.63, "lowest_empty": -1.29}, "free_adsorbate": {"highest_filled": -8.85, "lowest_empty": -3.11}, "with_the_adsorbate_on_the_mesh": {"highest_filled": -5.63, "lowest_empty": -2.94, "shares_of_those_on_the_adsorbate": [0.64, 0.79]}}, "HSE06": {"clean_slab_over_the_whole_zone": {"highest_filled": -7.37}, "free_adsorbate": {"highest_filled": -9.79, "lowest_empty": -2.74}, "with_the_adsorbate_on_the_mesh": {"highest_filled": -6.4, "lowest_empty": -2.4, "shares_of_those_on_the_adsorbate": [0.64, 0.79]}}}, "runs_below": "They are those on the slab with its adsorbate, and any that ran out of memory. The references' had like inputs, and are left out with their warnings. The first steps were stopped after six on purpose, which the DFT code can call a failure.", "run_times": ["search for poses with the learned potential PET-MAD-S 1.6.0 and D3 (141 atoms): 639 s on 16 vCPUs (AMD EPYC).", "r²SCAN+rVV10 first steps from several poses in the DFT code (141 atoms): 463 s on 8 vCPUs (AMD EPYC).", "r²SCAN+rVV10 relaxation (141 atoms): 145 s on 8 vCPUs (AMD EPYC).", "r²SCAN+rVV10 forces at displaced structures, for vibrations, in the DFT code (141 atoms): 1,062 s on 8 vCPUs (AMD EPYC).", "r²SCAN+rVV10 single point, 2 runs (141 atoms): 148 to 514 s each on 8 vCPUs (AMD EPYC, Intel Xeon).", "rev-vdW-DF2 and RPBE single points (141 atoms): 162 s on 8 vCPUs (AMD EPYC).", "HSE06 single point (141 atoms): 26 s on one H200.", "ωB97M-V single point (141 atoms): 38 s on one H200."]}